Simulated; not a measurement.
{"formula": "Sc6AsP2S3", "space_group": "C2/m", "property": "relaxed structure and formation energy", "method": {"name": "r²SCAN", "program": "dft", "known_error": "On compounds other than oxides and halides in our tests, it missed measured formation enthalpies by 0.06 eV per atom and volumes by 1.6% on average. Its competing phases and elements may have used any of our builds. Put on one zero, their energies agreed within 0.13 meV per atom in nine of ten, but about one magnetic run in fifty ended in another state."}, "notes": ["A learned potential took the relaxation's first steps, and DFT finished it. No distortion of lower symmetry was looked for, except any that an order of spins or orbitals brings, so the crystal may be unstable against one.", "The hull is built from a list of measured and predicted phases of these elements, in the same method. Most of those were relaxed by a learned potential and then loosely by DFT, which in a few left the potential's cell as it was.", "In our tests the cohesive energies of 22 transition metals missed by 0.4 eV per atom on average, and a compound carries its elements' errors in proportion.", "The states at the Fermi level are averaged over about 0.1 eV.", "A label such as Sc1 counts that element's sites, in the structure's order.", "The formation energy is relative to hcp Sc (ferromagnetic in r²SCAN, unlike the real metal; the moments lower that metal by about 40 meV per Sc atom), black As (not its usual form), black P (measured enthalpies usually start from red P or else from white P, which lies higher) and orthorhombic S₈.", "Our list of phases has no other structure of this formula, so none was compared."], "values": {"formation_energy_eV_per_atom": -1.933, "energy_above_hull_meV_per_atom": 5, "cohesive_energy_eV_per_atom": 5.49, "band_gap_eV": 0.0, "states_at_fermi_level_per_eV_per_atom": 0.36, "unenhanced_sommerfeld_coefficient_mJ_per_K2_per_mol_of_atoms": 0.85, "density_g_per_cm3": 3.74, "volume_Å3_per_atom": 18.58, "magnetic_order": "none", "dimensions_of_bonding": 3, "is_polar": false, "nearest_neighbours_Å": {"Sc–P": 2.6, "Sc–S": 2.64, "Sc–As": 2.66}, "neighbours": {"Sc1": "2 P at 2.60 Å, 3 S (1 at 2.64 and 2 at 2.69 Å), 1 As at 2.67 Å and 12 Sc at 3.63 to 3.87 Å [ScP₂S₃As octahedron]", "Sc2": "3 P (1 at 2.60 and 2 at 2.61 Å), 3 S at 2.69 Å and 12 Sc at 3.63 to 3.87 Å [ScP₃S₃ octahedron]", "Sc3": "1 P at 2.60 Å, 3 S (2 at 2.64 and 1 at 2.68 Å) and 2 As at 2.66 Å [ScPS₃As₂ octahedron]", "As": "6 Sc (4 at 2.66 and 2 at 2.67 Å)", "P": "6 Sc (4 at 2.60 and 2 at 2.61 Å)", "S1": "6 Sc (4 at 2.64 and 2 at 2.69 Å)", "S2": "6 Sc (1 at 2.64, 1 at 2.68 and 4 at 2.69 Å)"}, "lowest_mixture_of_other_formulas": [{"formula": "Sc2PS", "space_group": "R-3m", "share_of_atoms": 0.5, "formation_energy_eV_per_atom": -1.966, "structure_is_by_analogy": true}, {"formula": "Sc3As2S", "space_group": "Immm", "share_of_atoms": 0.25, "formation_energy_eV_per_atom": -1.797, "structure_is_from": "OQMD"}, {"formula": "Sc3PS2", "space_group": "Immm", "share_of_atoms": 0.25, "formation_energy_eV_per_atom": -2.025, "structure_is_from": "Alexandria"}], "energy_above_that_mixture_meV_per_atom": 5}, "structure": {"cell": {"a": 16.331, "b": 3.74, "c": 7.505, "beta": 103.34}, "sites": [["Sc", "4i", 0.1681, 0, 0.0932], ["Sc", "4i", 0.1694, 0, 0.5779], ["Sc", "4i", 0.497, 0, 0.7459], ["As", "2a", 0, 0, 0], ["P", "4i", 0.3331, 0, 0.6659], ["S", "2c", 0, 0, 0.5], ["S", "4i", 0.3341, 0, 0.1662]], "relaxed_in": "r²SCAN", "before_relaxation": {"source": "a calculated one from the Alexandria database", "space_group": "C2/m", "cell": {"a": 16.369, "b": 3.744, "c": 7.504, "beta": 103.45}, "sites": [["Sc", "4i", 0.1686, 0, 0.0927], ["Sc", "4i", 0.1696, 0, 0.5781], ["Sc", "4i", 0.4971, 0, 0.7452], ["As", "2a", 0, 0, 0], ["P", "4i", 0.3332, 0, 0.6662], ["S", "2c", 0, 0, 0.5], ["S", "4i", 0.3342, 0, 0.1668]]}}, "notes_on_the_results": {"notes": ["Through its 1 As, 2 P and 3 S, Sc1 shares edges with 12 Sc, and corners with 6 Sc (Sc–P/S/As–Sc 178 to 180°). Through its 3 P and 3 S, Sc2 shares edges with 12 Sc, and corners with 6 Sc (Sc–P/S–Sc 178 to 180°). Through its 2 As, 1 P and 3 S, Sc3 shares edges with 12 Sc, and corners with 6 Sc (Sc–P/S/As–Sc 178 to 180°).", "No lower state came from starting with parallel spins."]}, "run_times": {"relaxation_and_ground_state": ["The learned potential PET-MAD, first guess at the structure, which DFT may not use (12 atoms): 10 s on 4 vCPUs (AMD EPYC).", "r²SCAN single point, 2 runs (12 atoms): 15 s (36 k-points, spin-polarised) and 21 s (160 k-points, light settings) on 4 vCPUs (AMD EPYC).", "r²SCAN single point, 3 runs (12 atoms): from 9 s (160 k-points, spin-polarised, light settings) to 13 s (450 k-points) on 16 vCPUs (AMD EPYC), summing to 32 s.", "r²SCAN relaxation (12 atoms, 200 k-points, 5 steps): 13 s on 16 vCPUs (AMD EPYC).", "r²SCAN single point with band energies (12 atoms, 240 k-points, bands at 282 k-points): 13 s on 16 vCPUs (AMD EPYC).", "Together these used 19 vCPU-minutes."]}}